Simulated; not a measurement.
{"formula": "Zr11VO24", "space_group": "Pmm2", "property": "band gap and magnetic moments under pressure", "method": {"name": "r²SCAN+U (U = 1 eV on V), from cells of slightly less and more volume with the shape and atoms relaxed, at 0 K", "program": "dft", "known_error": "In our tests of r²SCAN on nine mostly stiff crystals without moments, the gap's dE/d ln V was on average 1.0 eV from the measured one and its dE/dP 7 meV per GPa, though a soft crystal's error per GPa can be many times that, and those tests say nothing of a magnet's slopes."}, "notes": ["The remaining notes are on the crystal's structure and ground state.", "r²SCAN+U can choose the wrong magnetic order, or give one to a crystal that really has none.", "A U can give moments to a compound with one d electron that really has none, as it does the metal SrVO₃, and VO₂, whose ions really pair."], "caution": "The crystal's structure or ground state is in some doubt; see the notes after the results.", "structure": {"cell": {"a": 7.225, "b": 10.686, "c": 5.226}, "sites": [["Zr", "1a", 0, 0, 0], ["Zr", "2f", 0.2555, 0.5, 0.4642], ["Zr", "2g", 0, 0.3344, 0.9618], ["Zr", "2h", 0.5, 0.3257, 0.9707], ["Zr", "4i", 0.2472, 0.1671, 0.4772], ["V", "1c", 0.5, 0, 0.9427], ["O", "1b", 0, 0.5, 0.1656], ["O", "1b", 0, 0.5, 0.6552], ["O", "1d", 0.5, 0.5, 0.1536], ["O", "1d", 0.5, 0.5, 0.6616], ["O", "2e", 0.2094, 0, 0.3048], ["O", "2e", 0.2686, 0, 0.8044], ["O", "2g", 0, 0.1573, 0.6864], ["O", "2g", 0, 0.1771, 0.1804], ["O", "2h", 0.5, 0.1447, 0.1534], ["O", "2h", 0.5, 0.1729, 0.6595], ["O", "4i", 0.2469, 0.333, 0.7689], ["O", "4i", 0.267, 0.3306, 0.2686]], "relaxed_in": "r²SCAN+U (U = 1 eV on V)", "starting_structure": "a calculated one from the Alexandria database"}, "values": {"gap_slope_with_pressure_meV_per_GPa": -6.1, "gap_slope_with_log_volume_eV": 1.13, "least_direct_gap_slope_with_log_volume_eV": null, "log_moment_slope_with_log_volume": null, "hydrostatic_bulk_modulus_GPa": 185}, "ground_state": {"method": "r²SCAN+U", "program": "dft", "energy_above_hull_meV_per_atom": 41, "band_gap_eV": 1.41, "magnetic_order": "ferromagnetic", "kind_of_order_is_decided_in_this_method": false}, "notes_on_the_results": {"notes": ["With 2% less and more volume (steps of 0.02 in ln V), and the shape and atoms relaxed, in the same magnetic order, the pressure changes by +3.94 and −3.46 GPa, which is a bulk modulus of 185 GPa. Each 1% of volume changes a by 0.25%, b by 0.22% and c by 0.53%.", "The r²SCAN+U gap changes by −24 meV when squeezed and by +21 meV when stretched, so dE/d ln V is 1.13 eV and dE/dP is −6.1 meV per GPa.", "The least direct gap is given no slope, since the cell folds the bands of a smaller one.", "The moments are too weak for a slope, at 0.034 μB per atom. From the squeezed cell to the stretched one, the integral of the spin density's size is 0.034, 0.034 and 0.034 μB per atom.", "The remaining notes are on the crystal's structure and ground state.", "Another structure of this formula, one from the Materials Project in space group P1, lies 20 meV per atom below the crystal.", "The magnetic order is undecided, since the lowest states are too close to rank with confidence.", "The gap depends on the order: in r²SCAN+U and on the same k-points, another state, with opposed spins and no net moment, has a gap that is 0.10 eV wider."]}, "run_times": {"this_property": ["r²SCAN+U relaxation in a fixed cell, 6 runs (36 atoms, 108 k-points, spin-polarised): from 2.0 min (4 steps) to 3.1 min (6 steps) on 16 vCPUs (AMD EPYC), summing to 15 min.", "r²SCAN+U single point with band energies, 3 runs (36 atoms, 108 k-points, bands at 30 k-points, spin-polarised): 63 to 75 s each on 16 vCPUs (AMD EPYC), summing to 3.5 min.", "Together these used 5.0 vCPU-hours."]}}